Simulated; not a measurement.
{"formula": "VS2", "space_group": "P6_3mc", "property": "a calculation that gave no result", "of": {"calculation": "magnetocrystalline anisotropy", "settings": {"functional": "r2SCAN", "self-consistent": false}}, "method": {"name": "magnetocrystalline anisotropy, for the crystal as relaxed in r²SCAN+rVV10", "program": "dft"}, "notes": ["The remaining notes are on the crystal's structure and ground state.", "r²SCAN+rVV10 can choose the wrong magnetic order, or give one to a crystal that really has none."], "caution": "The crystal's structure or ground state is in some doubt; see the notes after the results.", "structure": {"cell": {"a": 3.176, "c": 24.196}, "sites": [["V", "2b", "1/3", "2/3", 0], ["V", "2b", "1/3", "2/3", 0.2492], ["S", "2a", 0, 0, 0.061], ["S", "2a", 0, 0, 0.4387], ["S", "2b", "1/3", "2/3", 0.6881], ["S", "2b", "1/3", "2/3", 0.8104]], "relaxed_in": "r²SCAN+rVV10", "starting_structure": "a calculated one from the Open Quantum Materials Database"}, "ground_state": {"method": "r²SCAN+rVV10", "program": "dft", "energy_above_hull_meV_per_atom": 13, "magnetic_order": "ferrimagnetic", "kind_of_order_is_decided_in_this_method": false}, "notes_on_the_results": {"notes": ["The anisotropy is not settled, since the spins' response to spin–orbit coupling comes out unstable. An unstable response may be the method's fault, or the calculated collinear order may be no minimum.", "The remaining notes are on the crystal's structure and ground state.", "The crystal's relaxation began in space group C222_1 with 12 atoms in the primitive cell, and didn't keep that symmetry, though it ended within 0.03 Å of some that it had lacked.", "The magnetic order is undecided, since the lowest states are too close to rank with confidence. Its opposed V moments are equal, as in an antiferromagnet, and it counts as ferrimagnetic only because no symmetry relates their sites.", "Calculated moments can open a gap as narrow as this crystal's in one that is really a metal, as r²SCAN's do in TaSe₂, though a real gap may also be wider."]}, "run_times": {"this_calculation": ["r²SCAN single point with force-theorem magnetic anisotropy, stopped by an error, 3 runs (12 atoms, 216 k-points, spin-polarised): 2.3 to 4.6 min each on 16 vCPUs (AMD EPYC), summing to 9.5 min."]}}